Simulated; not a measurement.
{"formula": "Zn5SeS4", "space_group": "I-4m2", "property": "second-order optical susceptibility", "method": {"name": "r²SCAN perturbation theory to third order, for the electrons at low frequency with the ions held", "program": "The DFT code, with our own scripts for the figures over directions", "known_error": "In our tests on 17 crystals with gaps over 1.5 eV in r²SCAN, a main entry was typically 15% from the one measured with infrared light and at worst 3 times it, in NaNO₂, and small entries were far rougher."}, "notes": ["The response has local fields but no excitons, and keeps r²SCAN's own gap, which is about 2.4 eV on its k-mesh, though a mesh can miss the band edges.", "d is half of χ⁽²⁾, in Voigt's notation with x, y and z along a, b and c. Symmetry, and Kleinman's at low frequency, gives the entries that aren't listed, and all change sign in the inverted crystal.", "A powder's d is Kurtz and Perry's root mean square over orientations, which ignores phase matching. The largest d is a size, without its sign.", "The remaining notes are on the crystal's structure and ground state.", "The gap in r²SCAN is typically 20 to 30% too narrow, by our tests."], "values": {"powder_d_pm_per_V": 9.94, "largest_d_with_pump_and_harmonic_polarised_alike_pm_per_V": 13.6, "light_polarised_for_that_d": "at θ = 55° from z and φ = 0° from x", "d_pm_per_V": {"d31": -11.8}, "refractive_indices_for_light_polarised": {"across c": 2.369, "along c": 2.369}, "miller_ratio_pm_per_V": 0.101}, "structure": {"cell": {"a": 3.851, "c": 27.201}, "sites": [["Zn", "2a", 0, 0, 0], ["Zn", "4e", 0, 0, 0.1957], ["Zn", "4e", 0, 0, 0.4022], ["Se", "2c", 0, 0.5, 0.25], ["S", "4f", 0, 0.5, 0.0489], ["S", "4f", 0, 0.5, 0.6468]], "relaxed_in": "r²SCAN", "starting_structure": "a calculated one from the Materials Project"}, "ground_state": {"method": "r²SCAN", "program": "dft", "energy_above_hull_meV_per_atom": 6, "magnetic_order": "none"}, "notes_on_the_results": {"notes": ["Miller's ratio is the powder's d over the cube of the mean linear susceptibility. The run bounds its own numerical error at 0.02 pm/V in an entry of d."]}, "run_times": {"this_property": ["r²SCAN DFPT Raman tensors and χ⁽²⁾ with their ground state (10 atoms, 49 k-points, 200-point k-mesh for the density and further k-points of its own for the field's response): 2.6 min on 16 vCPUs (AMD EPYC)."]}}